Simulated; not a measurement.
{"formula": "Cu2MgSnTe4", "space_group": "I-42m", "property": "point defect", "of": {"defect": "F on Te's site"}, "method": {"name": "HSE06 supercell at one k-point, with the atoms held where r²SCAN+rVV10 left them after a search in PBEsol, and corrected for its size", "program": "VASP 6.6.1, with our DFT code for the band gap and the permittivities, our DFT code for the step to the valence-band top, and pydefect 0.10.1 for the correction", "known_error": "Twenty donors' levels were 0.13 eV from measured ones on average, but the eight deeper than 0.1 eV were 0.3 off and the worst 1.2. Any check of this hybrid's levels against measurement, here or in the notes, used r²SCAN's step from the supercell's highest filled level to the valence-band top. None was repeated with the hybrid's own step, which is used here. That step is calculated in our DFT code, and is taken to be the same in VASP."}, "notes": ["Charges from +1 to −1 were calculated, in a supercell of 48 atoms whose images lie 11.6 Å apart. There, at one mean-value k-point, away from Γ, VASP relaxed eleven defect structures with PBEsol, and then, with r²SCAN+rVV10, the best at each charge that the defect held. A relaxation stops, often at its first step in the second functional, once it is predicted to gain under 4 meV more in the first or 8 meV in the second, and that gain is counted. One that runs out of steps may have up to 50 meV left. The size correction (after Kumagai and Oba) uses a static permittivity of 11.1 to 12.1 by axis, from our DFT code's perturbation theory with r²SCAN. That functional gives this crystal a direct gap of only 0.41 eV, so the permittivity is a rough one, from a coarse k-mesh that avoids the points of high symmetry.", "Only the nearest neighbours are listed, so longer bonds may be left out.", "The remaining notes are on the crystal's structure and ground state.", "The ground state's two gaps alone don't show whether spin–orbit coupling has inverted the bands.", "r²SCAN+rVV10 puts Cu's and Ag's filled d levels too high, so such a compound's gap is typically 0.6 to 1.1 eV too narrow, and can close.", "With spin–orbit coupling a gap in r²SCAN+rVV10 is usually too narrow, unless the bands are inverted, so it needn't be nearer the real one than the gap without."], "values": {"host_band_gap_eV": 0.93, "stable_charges": [1, -1], "further_charges_may_be_stable": true, "transition_levels": [{"charges": "+1/-1", "above_valence_band_eV": 0.38, "below_conduction_band_eV": 0.55}]}, "structure": {"cell": {"a": 6.197, "c": 12.299}, "sites": [["Cu", "4d", 0, 0.5, 0.25], ["Mg", "2a", 0, 0, 0], ["Sn", "2b", 0, 0, 0.5], ["Te", "8i", 0.2497, 0.2497, 0.1405]], "relaxed_in": "r²SCAN+rVV10", "starting_structure": "a calculated one from the Open Quantum Materials Database"}, "ground_state": {"method": "r²SCAN+rVV10", "program": "our DFT code", "energy_above_hull_meV_per_atom": 28, "magnetic_order": "none"}, "notes_on_the_results": {"notes": ["VASP then ran HSE06 on three of the defect's structures and on the perfect cell, with the atoms held. Those are the states that were stable in r²SCAN or might become so, and the hybrid hasn't tested any other charge. The valence-band top is the perfect cell's highest level, moved by HSE06's own step from its k-point to the true top, and the gap of 0.9 eV is HSE06's by our DFT code. These values leave out spin–orbit coupling, which narrows the ground state's gap by 0.16 eV. The step from the perfect cell's highest filled level to the valence-band top is 0.16 eV, by two HSE06 runs in our DFT code on r²SCAN+rVV10's structures: the perfect supercell at its one k-point, and the crystal's own cell on a k-mesh. Having only one k-point shifts that level, usually downwards through the exact exchange, and counting the step from it cancels that error.", "As the Fermi level rises through the gap, the defect's charge goes from +1 to −1. (+1/−1) lies 0.38 eV above the valence-band top and 0.55 eV below the conduction-band bottom. It takes more than one electron at once, but there the charge 0 lies 0.09 eV higher, so near that a negative U isn't shown.", "Counting from the valence-band top, the study from r²SCAN+rVV10's energies, in the same gap, has (+1/−1) at 0.34 eV.", "At a charge of +1, it has 1 Mg at 1.92 Å and 1 Sn at 2.17 Å, where Te had 2 Cu at 2.57 Å, 1 Mg at 2.79 Å and 1 Sn at 2.79 Å (of which 2 Cu are now 3.96 to 4.06 Å away), and lies 1.2 Å off the site. At a charge of −1, it has 1 Mg at 1.85 Å and 1 Cu at 2.18 Å, where Te had 2 Cu at 2.57 Å, 1 Mg at 2.79 Å and 1 Sn at 2.79 Å (of which 1 Cu is now 3.96 Å away and 1 Sn is now 3.01 Å away), and lies 1.2 Å off the site."]}, "run_times": {"this_property": ["Our DFT code, r²SCAN single point, 2 runs (8 atoms): 11 s (144 k-points) and 16 s (36 k-points) on 4 vCPUs (AMD EPYC).", "Our DFT code, r²SCAN single point with band energies, 3 runs (8 atoms): from 10 s (75 k-points, bands at 4 k-points) to 23 s (5×5×5 k-mesh, bands at 61 k-points) on 4 vCPUs (AMD EPYC), summing to 47 s.", "Our DFT code, HSE06 single point with band energies (8 atoms, 75 k-points, bands at 2 k-points): 76 s on 16 vCPUs (AMD EPYC).", "Our DFT code, HSE06 single point (8 atoms, 75 k-points): 31 s on 16 vCPUs (AMD EPYC).", "Our DFT code, r²SCAN DFPT permittivity and Born charges with their ground state (8 atoms, 32 k-points): 6.8 min on 4 vCPUs (AMD EPYC).", "Our DFT code, r²SCAN DFPT Γ-point phonons with their ground state (8 atoms, 32 k-points): 30 min on 4 vCPUs (AMD EPYC).", "pydefect, finite-size charge corrections, 12 runs: 2 to 3 s each on 4 vCPUs (AMD EPYC), summing to 27 s.", "Our DFT code, HSE06 single point of the perfect supercell for the step to the valence-band top (48 atoms, 1 k-point): 16 s on 16 vCPUs (Intel Xeon).", "Our DFT code, HSE06 single point with band edges for the step to the valence-band top (8 atoms, 100 k-points): 2.4 min on 16 vCPUs (Intel Xeon).", "Its runs, timed or not, include those on the perfect crystal, and the semilocal search for the defect's structures."]}}